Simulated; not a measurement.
{"formula": "LiDySn", "space_group": "P6_3mc", "property": "optical response and colour of a metal", "method": {"name": "r²SCAN", "program": "our DFT code", "known_error": "In our tests on 21 metals, its reflectance near 633 nm missed the measured one by 4 percentage points in the median, but by 19 to 28 in copper, TiN and AuAl₂, and in an earlier test by 38 in VN."}, "notes": ["The spectrum is that of independent particles, without local fields or spin–orbit coupling. The free electrons' damping isn't calculated, but taken as 0.1 eV. The transitions between bands are smeared by 0.1 eV, and their lifetimes, which would smooth peaks and dips, are left out.", "A reflectance is a flat surface's at normal incidence, and the colour is that of its mirror reflection in daylight. They and ε are means over polarisations. The film is free-standing and has that mean ε, and the sunlight is AM1.5G. The sphere is far smaller than the wavelength, and a value for a range is a mean over photon energy.", "The 4f electrons of Dy are held in the core, so every transition from or to them is missing.", "The lowest plasmon is taken as the first energy at which ε₁ rises through zero with an ε₂ under 2, or under 5 if that zero is sharp. The strongest peak of energy loss can lie far higher. Over 8 eV ε₁ often grazes zero, so the plasmon can be many eV wide, and another zero could have counted. Its energy hasn't been tested against measurement.", "The remaining notes are on the crystal's structure and ground state.", "Dy is calculated as trivalent, with its 4f electrons held in the core, so their moment and levels are left out. Its PAW file is pslibrary's, regenerated with an added f projector that was set by agreement with VASP.", "The ground state's values with spin–orbit coupling are our DFT code's without it, plus the changes that VASP finds in r²SCAN, since our DFT code can't add it with our PAW files that hold 4f electrons in the core."], "caution": "The crystal's structure or ground state is in some doubt; see the notes after the results.", "values": {"unscreened_plasma_energy_of_free_electrons_eV": 1.85, "least_unscreened_plasma_energy_over_polarisations_eV": 1.67, "polarisation_of_plasmon_and_onset": "across c", "lowest_plasmon_eV": 13.33, "interband_onset_eV": null, "reflectance_percent": {"450 nm": 38, "550 nm": 49, "633 nm": 53, "650 nm": 53}, "permittivity_at_633_nm": {"ε1": 1.9, "ε2": 23}, "interband_ε2": {"0.5 eV": 15, "0.75 eV": 11, "1 eV": 15, "1.25 eV": 16, "1.5 eV": 19, "2 eV": 22, "3 eV": 9.7, "5 eV": 10}, "colour_CIELAB": {"L*": 76, "a*": 0, "b*": 11, "C*": 11}, "sunlight_absorbed_by_an_opaque_piece_percent": 53, "daylight_through_a_10_nm_film_percent": 29, "width_of_hyperbolic_range_eV": 0.0, "absorption_of_a_small_sphere_in_water_um2_per_um3": {"400 to 700 nm": 18, "700 to 1350 nm": 4.2}, "mean_interband_ε2_from_800_to_2500_nm": 15}, "structure": {"cell": {"a": 9.315, "c": 7.349}, "sites": [["Li", "2b", "1/3", "2/3", 0], ["Li", "6c", 0.1668, 0.8332, 0.3818], ["Dy", "2a", 0, 0, 0.1729], ["Dy", "6c", 0.4883, 0.5117, 0.679], ["Sn", "2b", "1/3", "2/3", 0.4135], ["Sn", "6c", 0.1667, 0.8333, 0.9429]], "relaxed_in": "r²SCAN", "starting_structure": "a calculated one from the Materials Project"}, "ground_state": {"method": "r²SCAN", "program": "our DFT code", "energy_above_hull_meV_per_atom": 0, "magnetic_order_without_4f_moments": "none"}, "notes_on_the_results": {"notes": ["The free electrons' plasma energy is 1.85 eV (1.9 across c and 1.7 along c). The plasmon is given for light polarised across c, where the crystal conducts best. That polarisation's ε₁ first rises through zero at 0.58 eV, but with an ε₂ of 11 that is too damped to count as a plasmon. The lowest zero that is sharp, or has little loss, is the plasmon at 13.33 eV.", "Up to 8 eV, the mean ε₂ of the transitions between bands has local peaks of 24 at 1.8 eV and 11 at 4.4 eV. For light polarised across c, the ε₂ of the transitions between bands is already over 1 at 0.3 eV, the lowest energy that is looked at, so no onset is given. A clear window, in which it stays under 1 just above the plasmon, is looked for only where the plasmon lies under 5 eV.", "At 633 nm, by axis, ε is 2.1 + 17i across c and 1.6 + 36i along c. Depending on the polarisation, it reflects 49% across c and 62% along c, a contrast of 13 points.", "The absorption of a small sphere of it in water has no strong, clear peak between 0.5 and 5 eV, but rises to 50 μm² per μm³ by 5 eV. The sphere's plasmon needs ε₁ near −3.5 and a small ε₂.", "From 1.98 eV to 2.75 eV, ε₁ is negative for one polarisation and positive for another, and that is the widest of several such stretches. But to count as hyperbolic it has to be larger in size than ε₂ in both, and no such range is 0.05 eV wide. Within that stretch it comes nearest at 2.59 eV, where ε is 1.6 + 9.9i across c and −1.9 + 11i along c.", "The remaining notes are on the crystal's structure and ground state.", "The ground state's bands, in r²SCAN, touch or overlap only slightly, and that functional can close a real gap."]}, "run_times": {"this_property": ["Our DFT code, r²SCAN single point with independent-particle optics (24 atoms, 150 k-points, 307 bands, k·p interpolation between the k-points): 93 s on 16 vCPUs (AMD EPYC)."]}}